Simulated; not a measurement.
{"formula": "AgInSiSe4", "space_group": "I-4", "property": "refractive index and optical absorption", "method": {"name": "r²SCAN+rVV10 by independent particles, moved to HSE06's gap, without excitons, local fields, phonons or spin–orbit coupling", "program": "dft", "known_error": "In our tests on 54 crystals with direct gaps over 1.2 eV, it missed the refractive index measured below the gap by 3% on average, while Abbe numbers were about a quarter too high, and absorption near the edge was often only half the measured."}, "notes": ["The onsets share the error of HSE06's gap. In our tests on 80 compounds of Cu or Ag, HSE06 missed the measured gap by 0.35 eV on average, and was usually too narrow.", "The remaining notes are on the crystal's structure and ground state.", "r²SCAN+rVV10 puts Cu's and Ag's filled d levels too high, so such a compound's gap is typically 0.6 to 1.1 eV too narrow, and can close."], "structure": {"cell": {"a": 5.755, "c": 10.716}, "sites": [["Ag", "2a", 0, 0, 0], ["In", "2c", 0, 0.5, 0.25], ["Si", "2b", 0, 0, 0.5], ["Se", "8g", 0.1952, 0.2497, 0.6287]], "relaxed_in": "r²SCAN+rVV10", "starting_structure": "a calculated one, made by putting other elements into a structure from the Materials Project or the Crystallography Open Database and relaxing it with the learned potential PET-OMat"}, "values": {"refractive_index_at_long_wavelengths": 2.65, "electronic_permittivity": 7.0, "refractive_index_at_589_nm": 2.9, "refractive_index_at_589_nm_by_polarisation": {"across c": 2.92, "along c": 2.88}, "birefringence_at_long_wavelengths": 0.055, "birefringence_at_589_nm": 0.038, "abbe_number": null, "onset_of_direct_absorption_at_1_per_μm_eV": 2.42, "onset_above_band_gap_eV": 0.16, "onset_of_direct_absorption_at_10_per_μm_eV": 3.04, "direct_absorption_at_589_nm_per_μm": 0, "efficiency_of_an_ideal_solar_cell_0.5_μm_thick_by_direct_absorption_percent": 14.0}, "ground_state": {"method": "r²SCAN+rVV10", "program": "dft", "energy_above_hull_meV_per_atom": 0, "magnetic_order": "none"}, "notes_on_the_results": {"notes": ["Every transition is moved up by 0.54 eV, which makes the least direct gap 2.27 eV, as in HSE06. That is also its band gap, to within 0.02 eV.", "The transition across r²SCAN+rVV10's least direct gap, at Γ, is allowed: its Kane energy 2|p|²/m is 2.31 eV, as a mean over polarisations (0.00 across c and 6.9 along c).", "Some polarisation reaches 1 per μm at 2.30 eV, and at 2.46 eV all of them do, a spread of 0.16 eV. By axis, it is first reached at 2.46 eV across c and 2.30 eV along c.", "Up to 9 eV, the mean ε₂, smoothed by 0.1 eV, has peaks of 5.1 at 3.3 eV, 8.8 at 4.2 eV and 10 at 5.4 eV.", "The mean index rises by 0.2848 from 656 to 486 nm, for an Abbe number of 6.7, which doesn't count, since the crystal absorbs at or near those wavelengths.", "Sunlight (AM1.5G) offers 9.5 mA/cm² above the band gap of 2.26 eV, of which a film 500 nm thick on a mirror, with no reflection at its front, absorbs 7.8. With only the radiative loss of a perfect absorber with that gap, a film's efficiency would be 14.0%."]}, "run_times": {"this_property": ["HSE06 single point with band energies (7 atoms, 4×4×4 k-mesh, bands at 1 k-point): 17 s on 16 vCPUs (AMD EPYC).", "r²SCAN+rVV10 single point with independent-particle optics, 2 runs (7 atoms, 5×5×5 k-mesh): 38 s (1 k-point for the optics, 13 empty bands) and 2.8 min (33 empty bands, k·p interpolation between the k-points) on 4 vCPUs (AMD EPYC).", "Together these used 18 vCPU-minutes."]}}